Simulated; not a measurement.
{"material": "BaTiO₃/KTa₀.₇₅Sb₀.₂₅O₃ on BaTiO₃(001)", "family": "junctions of perovskite oxides", "design": {"substrate": "BaTiO3", "face": "001", "first": "BaTiO3", "second": "KTa0.75Sb0.25O3"}, "junction": "BaTiO₃/KTa₀.₇₅Sb₀.₂₅O₃ on BaTiO₃(001)", "structure": "perovskite", "substrate": "BaTiO₃", "face": "(001)", "method": {"program": "dft", "version": "0.2.0 for most permittivities and relaxations of superlattices", "settings": "PAW at 520 eV. Each layer is relaxed in r²SCAN as a strained bulk crystal. Its band edges are those of a dielectric-dependent hybrid, which is PBE0 with its share of exact exchange set once to the inverse of the layer's electronic permittivity in r²SCAN. r²SCAN adds the shifts from a finer k-mesh and from spin–orbit coupling. The potentials at the atoms of an r²SCAN superlattice line up the two layers, whose middles are held while the interfaces relax, and the barriers are the mean of its two interfaces'."}, "check_against_measurements": {"summary": "The barrier for holes was compared with five measured junctions (Schafranek et al., 2011; Treske et al., 2015; Baniecki et al., 2017; Kim et al., 2019; Hoffmann et al., 2026), which are too few for a verdict. Two of the five are photoemission values that their authors think 0.3 and 0.4 eV too small, and two more junctions were left out since laboratories disagree. Its mean error was 0.58 eV in a value, more than the measured values' mean size of 0.34 eV, and 0.43 eV in a change between two junctions, which beats predicting no change (0.73 eV) only through one of the five. Two barriers calculated as 1.1 eV were measured as 0.16 and 0.30 eV, and one calculated as −0.54 eV as 0.15 eV. HSE06, which hadn't been chosen beforehand, did better on the same five, with 0.37 eV in a value and 0.16 eV in a change. The barrier for electrons did worse than predicting no change, with a mean error of 1.2 eV on six junctions, whose values were derived from valence offsets and gaps, or from tunnelling fits that their authors call underestimates (Kim et al., 2017 and 2019; Cho et al., 2021). Alloys and the gaps are unchecked.", "properties": {"barrier for holes": {"bar": "missed, with too few cases, an error in a change of 0.43 eV, against a bar of 0.35 and 0.73 for predicting no change, and an error in a value of 0.58 eV, against a bar of 0.17", "least_change_taken_as_resolved": "0.75 eV"}}, "failed": {"barrier for electrons": "an error in a change of 0.83 eV, against a bar of 0.13 and 0.27 for predicting no change"}}, "warnings": "An alloy is one small ordered cell, the interfaces are undoped, and the atoms don't vibrate. Whether a layer could be grown, or would relax its strain, separate or take another structure, is untested. Each bulk layer keeps a centre of inversion, so a ferroelectric is calculated unpolarised. The superlattice's free planes can polarise. In five junctions with a titanate, barring their moves in the plane changed the r²SCAN line-up by up to 0.05 eV. Relaxed in the DFT code's r²SCAN, eleven alloys' lattice constants lay from 0.1% below to 0.8% above the interpolated ones, so an alloy's strains can be out by that much. Two B cations in equal amounts are in rock-salt order, whose gap may be far from a random alloy's. The layers share an AO plane at one interface and a BO₂ plane at the other, and the barriers are the mean of the two. Those planes leave no charge even where the cations' valences differ, so any electron gas is left out.", "definitions": "The barrier for electrons is the second layer's conduction edge less the first's, and that for holes is the first's valence edge less the second's. Of the four methods, the last is the result, and the only one that the check against measurements speaks of. The substrate only sets the lattice in the plane. Strain is positive under tension, against a lattice that in an alloy is interpolated linearly between calculated ones.", "barriers_from_the_first_layer_into_the_second_eV": {"r²SCAN": {"electrons": 0.325, "holes": 0.19}, "HSE06": {"electrons": 0.228, "holes": 0.198}, "dielectric-dependent hybrid": {"electrons": 0.416, "holes": 0.513}, "that hybrid with spin–orbit coupling": {"electrons": 0.385, "holes": 0.522}}, "calculated_alignment": "straddling (type I)", "layers": [{"material": "BaTiO₃", "is_an_ordered_model_of_an_alloy": false, "strains_along_the_cell_vectors_in_the_plane_percent": [0.0, 0.0], "principal_strains_in_the_plane_percent": [0.0, 0.0], "strain_along_the_growth_percent": -0.01, "mean_bonds_A": {"Ti–O": 1.997}, "mean_B_O_B_angles_degrees": {"in the plane": 180.0, "across the plane": 180.0}, "electronic_permittivity_r2scan": 6.04, "share_of_exact_exchange": 0.165, "orbitals_of_the_edges_r2scan": {"valence": {"O 2p": 1.0}, "conduction": {"Ti 3d": 1.0}}, "gap_eV": {"r²SCAN": 2.173, "HSE06": 3.222, "dielectric-dependent hybrid": 3.203, "that hybrid with spin–orbit coupling": 3.187}, "structure_before_relaxing_A": {"symbols": ["O", "O", "O", "O", "O", "O", "O", "O", "O", "O", "O", "O", "Ti", "Ti", "Ti", "Ti", "Ba", "Ba", "Ba", "Ba"], "cell": [[5.649, 0.0, 0.0], [0.0, 5.649, 0.0], [0.0, 0.0, 7.988]], "positions": [[1.271025, 1.553475, -0.199722], [4.095525, 1.271025, 0.199722], [1.553475, 4.377975, -0.199722], [4.377975, 4.095525, 0.199722], [0.282418, 0.0, 1.997], [2.542082, 2.8245, 1.997], [1.271025, 1.553475, 4.193722], [4.095525, 1.271025, 3.794278], [1.553475, 4.377975, 4.193722], [4.377975, 4.095525, 3.794278], [-0.282418, 0.0, 5.991], [3.106918, 2.8245, 5.991], [0.0, 0.0, 0.0], [2.8245, 2.8245, 0.0], [0.0, 0.0, 3.994], [2.8245, 2.8245, 3.994], [2.8245, 0.0, 1.997], [0.0, 2.8245, 1.997], [2.8245, 0.0, 5.991], [0.0, 2.8245, 5.991]]}, "structure_after_relaxing_A": {"symbols": ["O", "O", "O", "O", "O", "O", "O", "O", "O", "O", "O", "O", "Ti", "Ti", "Ti", "Ti", "Ba", "Ba", "Ba", "Ba"], "cell": [[5.649, 0.0, 0.0], [0.0, 5.649, 0.0], [0.0, 0.0, 7.987592]], "positions": [[1.412402, 1.412211, 7.987475], [4.236902, 1.412289, 0.000116], [1.412098, 4.236711, 7.987475], [4.236598, 4.236789, 0.000116], [0.000198, -4.3e-05, 1.996898], [2.824302, 2.824457, 1.996898], [1.412402, 1.412211, 3.993912], [4.236902, 1.412289, 3.99368], [1.412098, 4.236711, 3.993912], [4.236598, 4.236789, 3.99368], [5.648802, 4.3e-05, 5.990694], [2.824698, 2.824543, 5.990694], [0.0, 0.0, -0.0], [2.8245, 2.8245, -0.0], [-0.0, 0.0, 3.993796], [2.8245, 2.8245, 3.993796], [2.824537, -9e-06, 1.996898], [-3.7e-05, 2.824491, 1.996898], [2.824463, 9e-06, 5.990694], [3.7e-05, 2.824509, 5.990694]]}}, {"material": "KTa₀.₇₅Sb₀.₂₅O₃", "is_an_ordered_model_of_an_alloy": true, "strains_along_the_cell_vectors_in_the_plane_percent": [0.27, 0.27], "principal_strains_in_the_plane_percent": [0.27, 0.27], "strain_along_the_growth_percent": -0.15, "mean_bonds_A": {"Ta–O": 1.994, "Sb–O": 1.996}, "mean_B_O_B_angles_degrees": {"in the plane": 180.0, "across the plane": 180.0}, "electronic_permittivity_r2scan": 4.54, "share_of_exact_exchange": 0.22, "orbitals_of_the_edges_r2scan": {"valence": {"O 2p": 1.0}, "conduction": {"Ta 5d": 1.0}}, "gap_eV": {"r²SCAN": 2.688, "HSE06": 3.648, "dielectric-dependent hybrid": 4.132, "that hybrid with spin–orbit coupling": 4.095}, "structure_before_relaxing_A": {"symbols": ["O", "O", "O", "O", "O", "O", "O", "O", "O", "O", "O", "O", "Ta", "Ta", "Ta", "Sb", "K", "K", "K", "K"], "cell": [[5.649, 0.0, 0.0], [0.0, 5.649, 0.0], [0.0, 0.0, 7.9543]], "positions": [[1.271025, 1.553475, -0.198874], [4.095525, 1.271025, 0.198874], [1.553475, 4.377975, -0.198874], [4.377975, 4.095525, 0.198874], [0.282426, 0.0, 1.988575], [2.542074, 2.8245, 1.988575], [1.271025, 1.553475, 4.176025], [4.095525, 1.271025, 3.778276], [1.553475, 4.377975, 4.176025], [4.377975, 4.095525, 3.778276], [-0.282426, 0.0, 5.965725], [3.106926, 2.8245, 5.965725], [0.0, 0.0, 0.0], [2.8245, 2.8245, 0.0], [0.0, 0.0, 3.97715], [2.8245, 2.8245, 3.97715], [2.8245, 0.0, 1.988575], [0.0, 2.8245, 1.988575], [2.8245, 0.0, 5.965725], [0.0, 2.8245, 5.965725]]}, "structure_after_relaxing_A": {"symbols": ["O", "O", "O", "O", "O", "O", "O", "O", "O", "O", "O", "O", "Ta", "Ta", "Ta", "Sb", "K", "K", "K", "K"], "cell": [[5.649, 0.0, 0.0], [0.0, 5.649, 0.0], [-3.5e-05, 0.000116, 7.955164]], "positions": [[1.41235, 1.412518, 7.955179], [4.236607, 1.412392, -9e-06], [1.412359, 4.236724, 7.955173], [4.236616, 4.236597, -1.5e-05], [-2.6e-05, 2.9e-05, 1.988731], [2.824524, 2.824523, 1.987862], [1.411236, 1.411225, 3.977554], [4.237811, 1.411306, 3.977604], [1.411155, 4.23781, 3.977559], [4.237729, 4.23789, 3.97761], [5.648991, 8.6e-05, 5.966433], [2.824441, 2.824592, 5.967302], [0.0, -0.0, -0.0], [2.8245, 2.8245, -0.0], [-1.7e-05, 5.8e-05, 3.977582], [2.824483, 2.824558, 3.977582], [2.824486, 2.7e-05, 1.986732], [-1.1e-05, 2.824534, 1.986751], [2.824479, 8.9e-05, 5.968432], [-2.4e-05, 2.824582, 5.968413]]}}], "superlattice": {"thicknesses_A": {"BaTiO₃": 22.0, "KTa₀.₇₅Sb₀.₂₅O₃": 25.9}, "atoms_held": [1, 3, 6, 8, 11, 14, 17, 20, 23, 26, 29, 31, 34, 36, 39, 42, 45, 48, 51, 53, 56, 59, 63, 66, 70, 73, 76, 79, 82, 85, 89, 92, 95, 98, 102, 105, 108, 111, 115, 118], "structure_before_relaxing_A": {"symbols": ["O", "O", "O", "O", "O", "O", "O", "O", "O", "O", "O", "O", "O", "O", "O", "O", "O", "O", "O", "O", "O", "O", "O", "O", "O", "O", "O", "O", "O", "O", "O", "O", "O", "Ti", "Ti", "Ti", "Ti", "Ti", "Ti", "Ti", "Ti", "Ti", "Ti", "Ti", "Ba", "Ba", "Ba", "Ba", "Ba", "Ba", "Ba", "Ba", "Ba", "Ba", "Ba", "O", "O", "O", "O", "O", "O", "O", "O", "O", "O", "O", "O", "O", "O", "O", "O", "O", "O", "O", "O", "O", "O", "O", "O", "O", "O", "O", "O", "O", "O", "O", "O", "O", "O", "O", "O", "O", "O", "O", "Ta", "Ta", "Ta", "Ta", "Ta", "Ta", "Ta", "Ta", "Ta", "Ta", "Sb", "Sb", "Sb", "K", "K", "K", "K", "K", "K", "K", "K", "K", "K", "K", "K", "K"], "cell": [[5.649, 0.0, 0.0], [0.0, 5.649, 0.0], [-0.000114, 0.000377, 47.820161]], "positions": [[1.412288, 1.412588, 47.820044], [1.412402, 1.412211, 7.987475], [1.412402, 1.412211, 15.975067], [4.236902, 1.412289, 7.987708], [4.236902, 1.412289, 15.9753], [1.411984, 4.237088, 47.820044], [1.412098, 4.236711, 7.987475], [1.412098, 4.236711, 15.975067], [4.236598, 4.236789, 7.987708], [4.236598, 4.236789, 15.9753], [0.000198, 5.648957, 1.996898], [0.000198, 5.648957, 9.98449], [0.000198, 5.648957, 17.972082], [2.824302, 2.824457, 1.996898], [2.824302, 2.824457, 9.98449], [2.824302, 2.824457, 17.972082], [1.412402, 1.412211, 3.993912], [1.412402, 1.412211, 11.981504], [1.412402, 1.412211, 19.969096], [4.236902, 1.412289, 3.99368], [4.236902, 1.412289, 11.981272], [4.236902, 1.412289, 19.968864], [1.412098, 4.236711, 3.993912], [1.412098, 4.236711, 11.981504], [1.412098, 4.236711, 19.969096], [4.236598, 4.236789, 3.99368], [4.236598, 4.236789, 11.981272], [4.236598, 4.236789, 19.968864], [5.648802, 5.649043, 5.990694], [5.648802, 5.649043, 13.978286], [2.824698, 2.824543, 5.990694], [2.824698, 2.824543, 13.978286], [2.824698, 2.824543, 21.965878], [-0.0, -0.0, 0.0], [-0.0, 5.649, 7.987592], [-0.0, 5.649, 15.975184], [2.8245, 2.8245, 7.987592], [2.8245, 2.8245, 15.975184], [-0.0, 5.649, 3.993796], [-0.0, 5.649, 11.981388], [-0.0, 5.649, 19.96898], [2.8245, 2.8245, 3.993796], [2.8245, 2.8245, 11.981388], [2.8245, 2.8245, 19.96898], [2.824537, 5.648991, 1.996898], [2.824537, 5.648991, 9.98449], [2.824537, 5.648991, 17.972082], [5.648963, 2.824491, 1.996898], [5.648963, 2.824491, 9.98449], [-3.7e-05, 2.824491, 17.972082], [2.824463, 5.649009, 5.990694], [2.824463, 5.649009, 13.978286], [3.7e-05, 2.824509, 5.990694], [3.7e-05, 2.824509, 13.978286], [3.7e-05, 2.824509, 21.965878], [1.412376, 1.412431, 23.954684], [1.412341, 1.412547, 31.909848], [1.412306, 1.412663, 39.865012], [4.236598, 1.412421, 23.95466], [4.236563, 1.412537, 31.909824], [4.236528, 1.412653, 39.864988], [4.236493, 1.412769, 47.820152], [1.412385, 4.236637, 23.954678], [1.41235, 4.236753, 31.909842], [1.412315, 4.236869, 39.865006], [4.236607, 4.236626, 23.954654], [4.236572, 4.236742, 31.909818], [4.236537, 4.236858, 39.864982], [4.236502, 4.236974, 47.820146], [-3.5e-05, 5.649058, 25.9434], [-7e-05, 5.649174, 33.898564], [5.648895, 5.64929, 41.853728], [2.824515, 2.824552, 25.942531], [2.82448, 2.824668, 33.897695], [2.824445, 2.824784, 41.852859], [1.411227, 1.411254, 27.932223], [1.411192, 1.41137, 35.887387], [1.411157, 1.411486, 43.842551], [4.237802, 1.411335, 27.932273], [4.237767, 1.411451, 35.887437], [4.237732, 1.411567, 43.842601], [1.411146, 4.237839, 27.932228], [1.411111, 4.237955, 35.887392], [1.411076, 4.238071, 43.842556], [4.23772, 4.237919, 27.932279], [4.237685, 4.238035, 35.887443], [4.23765, 4.238151, 43.842607], [1.7e-05, 5.648999, 21.965938], [-1.8e-05, 5.649115, 29.921102], [-5.3e-05, 5.649231, 37.876266], [-8.8e-05, 5.649347, 45.83143], [2.824432, 2.824621, 29.921971], [2.824397, 2.824737, 37.877135], [2.824362, 2.824853, 45.832299], [-9e-06, 5.649029, 23.954669], [-4.4e-05, 5.649145, 31.909833], [-7.9e-05, 5.649261, 39.864997], [2.824491, 2.824529, 23.954669], [2.824456, 2.824645, 31.909833], [2.824421, 2.824761, 39.864997], [2.8245, 2.8245, 0.0], [-2.6e-05, 5.649087, 27.932251], [-6.1e-05, 5.649203, 35.887415], [-9.6e-05, 5.649319, 43.842579], [2.824474, 2.824587, 27.932251], [2.824439, 2.824703, 35.887415], [2.824404, 2.824819, 43.842579], [2.824477, 5.649056, 25.941401], [2.824442, 5.649172, 33.896565], [2.824407, 5.649288, 41.851729], [-2e-05, 2.824563, 25.94142], [-5.5e-05, 2.824679, 33.896584], [-9e-05, 2.824795, 41.851748], [2.824505, 5.649002, 21.967937], [2.82447, 5.649118, 29.923101], [2.824435, 5.649234, 37.878265], [2.8244, 5.64935, 45.833429], [-3.3e-05, 2.824611, 29.923082], [-6.8e-05, 2.824727, 37.878246], [-0.000103, 2.824843, 45.83341]]}, "structure_after_relaxing_A": {"symbols": ["O", "O", "O", "O", "O", "O", "O", "O", "O", "O", "O", "O", "O", "O", "O", "O", "O", "O", "O", "O", "O", "O", "O", "O", "O", "O", "O", "O", "O", "O", "O", "O", "O", "Ti", "Ti", "Ti", "Ti", "Ti", "Ti", "Ti", "Ti", "Ti", "Ti", "Ti", "Ba", "Ba", "Ba", "Ba", "Ba", "Ba", "Ba", "Ba", "Ba", "Ba", "Ba", "O", "O", "O", "O", "O", "O", "O", "O", "O", "O", "O", "O", "O", "O", "O", "O", "O", "O", "O", "O", "O", "O", "O", "O", "O", "O", "O", "O", "O", "O", "O", "O", "O", "O", "O", "O", "O", "O", "O", "Ta", "Ta", "Ta", "Ta", "Ta", "Ta", "Ta", "Ta", "Ta", "Ta", "Sb", "Sb", "Sb", "K", "K", "K", "K", "K", "K", "K", "K", "K", "K", "K", "K", "K"], "cell": [[5.649, 0.0, 0.0], [0.0, 5.649, 0.0], [-0.000114, 0.000377, 47.820161]], "positions": [[1.407674, 1.40797, 47.834678], [1.412402, 1.412211, 7.987475], [1.41489, 1.413624, 15.969346], [4.236902, 1.412289, 7.987708], [4.234414, 1.413702, 15.969579], [1.40737, 4.241706, 47.834678], [1.412098, 4.236711, 7.987475], [1.414586, 4.235298, 15.969346], [4.236598, 4.236789, 7.987708], [4.23411, 4.235376, 15.969579], [0.000198, 5.648957, 2.051423], [0.000198, 5.648957, 9.98449], [0.000198, 5.648957, 17.960033], [2.824302, 2.824457, 1.956449], [2.824302, 2.824457, 9.98449], [2.824302, 2.824457, 17.976952], [1.4208, 1.42061, 3.999089], [1.412402, 1.412211, 11.981504], [1.401939, 1.422866, 19.947133], [4.228504, 1.420688, 3.998857], [4.236902, 1.412289, 11.981272], [4.247365, 1.422944, 19.946901], [1.420496, 4.228312, 3.999089], [1.412098, 4.236711, 11.981504], [1.401635, 4.226056, 19.947133], [4.2282, 4.22839, 3.998857], [4.236598, 4.236789, 11.981272], [4.247061, 4.226134, 19.946901], [5.648802, 5.649043, 6.018218], [5.648802, 5.649043, 13.978286], [2.824698, 2.824543, 5.983908], [2.824698, 2.824543, 13.978286], [2.824698, 2.824543, 22.002444], [0.0, -0.0, -0.117188], [0.0, 5.649, 7.987592], [0.0, 5.649, 15.973448], [2.8245, 2.8245, 7.987592], [2.8245, 2.8245, 15.955011], [0.0, 5.649, 3.9498], [0.0, 5.649, 11.981388], [0.0, 5.649, 19.949919], [2.8245, 2.8245, 4.046138], [2.8245, 2.8245, 11.981388], [2.8245, 2.8245, 19.921685], [2.824537, 5.648991, 2.01059], [2.824537, 5.648991, 9.98449], [2.824537, 5.648991, 17.992141], [5.648963, 2.824491, 2.010588], [5.648963, 2.824491, 9.98449], [-3.7e-05, 2.824491, 17.959171], [2.824463, 5.649009, 5.996696], [2.824463, 5.649009, 13.978286], [3.7e-05, 2.824509, 5.996698], [3.7e-05, 2.824509, 13.978286], [3.7e-05, 2.824509, 21.862537], [1.401167, 1.42118, 23.953127], [1.412341, 1.412547, 31.909848], [1.412278, 1.412626, 39.861561], [4.247807, 1.42117, 23.953103], [4.236563, 1.412537, 31.909824], [4.236557, 1.412616, 39.861537], [4.241107, 1.408151, 47.834786], [1.401176, 4.227888, 23.953121], [1.41235, 4.236753, 31.909842], [1.412287, 4.236906, 39.861555], [4.247816, 4.227877, 23.953097], [4.236572, 4.236742, 31.909818], [4.236566, 4.236895, 39.861531], [4.241116, 4.241592, 47.83478], [-3.5e-05, 5.649058, 25.946826], [-7e-05, 5.649174, 33.898564], [5.648895, 5.64929, 41.848762], [2.824515, 2.824552, 25.958508], [2.82448, 2.824668, 33.897695], [2.824445, 2.824784, 41.843633], [1.41022, 1.409711, 27.941538], [1.411192, 1.41137, 35.887387], [1.409682, 1.410014, 43.831487], [4.238809, 1.409792, 27.941588], [4.237767, 1.411451, 35.887437], [4.239207, 1.410095, 43.831537], [1.410139, 4.239382, 27.941543], [1.411111, 4.237955, 35.887392], [1.409601, 4.239543, 43.831492], [4.238727, 4.239462, 27.941594], [4.237685, 4.238035, 35.887443], [4.239125, 4.239623, 43.831543], [1.7e-05, 5.648999, 21.977583], [-1.8e-05, 5.649115, 29.927353], [-5.3e-05, 5.649231, 37.876266], [-8.8e-05, 5.649347, 45.835596], [2.824432, 2.824621, 29.925639], [2.824397, 2.824737, 37.877135], [2.824362, 2.824853, 45.797736], [-9e-06, 5.649029, 23.951765], [-4.4e-05, 5.649145, 31.909833], [-7.9e-05, 5.649261, 39.85979], [2.824491, 2.824529, 23.946336], [2.824456, 2.824645, 31.909833], [2.824421, 2.824761, 39.857563], [2.8245, 2.8245, -0.045053], [-2.6e-05, 5.649087, 27.937259], [-6.1e-05, 5.649203, 35.887415], [-9.6e-05, 5.649319, 43.831427], [2.824474, 2.824587, 27.936489], [2.824439, 2.824703, 35.887415], [2.824404, 2.824819, 43.823675], [2.824477, 5.649056, 25.950791], [2.824442, 5.649172, 33.896565], [2.824407, 5.649288, 41.844832], [-2e-05, 2.824563, 25.96677], [-5.5e-05, 2.824679, 33.896584], [-9e-05, 2.824795, 41.844832], [2.824505, 5.649002, 21.874491], [2.82447, 5.649118, 29.925582], [2.824435, 5.649234, 37.878265], [2.8244, 5.64935, 45.833993], [-3.3e-05, 2.824611, 29.926189], [-6.8e-05, 2.824727, 37.878246], [-0.000103, 2.824843, 45.833993]]}}, "run_times": ["r²SCAN relaxation of a strained layer in the DFT code, 4 runs (20 atoms): 22 to 43 s each on 16 vCPUs (AMD EPYC, Intel Xeon).", "r²SCAN bands and permittivity of a strained layer in the DFT code (20 atoms): 106 s on 16 vCPUs (Intel Xeon).", "r²SCAN, HSE06, dielectric-dependent hybrid and spin–orbit levels of a strained layer in the DFT code, 2 runs (20 atoms): 122 to 187 s each on 16 vCPUs (AMD EPYC, Intel Xeon).", "r²SCAN bands and permittivity of a strained layer in the DFT code (20 atoms): 432 s on 16 vCPUs (Intel Xeon).", "r²SCAN relaxation of the superlattice (120 atoms): 256 s on 16 vCPUs (Intel Xeon)."]}